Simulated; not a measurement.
{"formula": "Mg3IrGa3", "space_group": "C2/m", "property": "Bader charges", "method": {"name": "r²SCAN, with Bader's analysis of the density", "program": "our DFT code", "known_error": "In our tests on over 100 crystals, our DFT code's and VASP's mean charges of an element differed by 0.01 e in the median, and by about 0.3 e at most, in perchlorates, where our DFT code's match a calculation with all the electrons."}, "notes": ["Sites are numbered by element in the order of the structure's list, and are given only where an element's atoms differ by 0.05 e or more.", "A Bader charge is not an oxidation state: in a salt it's usually smaller, and in an alloy it also counts how the atoms share the space.", "Our own script averages the atoms' charges, and gives any maximum of the density on a bond between two like atoms of a non-metal or metalloid to those atoms.", "Electrons between the atoms, as in an electride, count as an atom's unless the density has a maximum there.", "The values leave out spin–orbit coupling."], "values": {"mean_charges_e": {"Mg": 1.55, "Ir": -2.21, "Ga": -0.81}, "charges_of_unlike_sites_e": {"Mg1": 1.59, "Mg2": 1.51, "Mg3": 1.55, "Ga1": 0.09, "Ga2": -1.39, "Ga3": -1.15}, "mean_basin_volumes_Å3": {"Mg": 6.9, "Ir": 30.7, "Ga": 26.1}}, "structure": {"cell": {"a": 9.87, "b": 3.84, "c": 14.302, "beta": 106.83}, "sites": [["Mg", "4i", 0.0119, 0, 0.3759], ["Mg", "4i", 0.1132, 0, 0.9219], ["Mg", "4i", 0.2494, 0, 0.2413], ["Ir", "4i", 0.2729, 0, 0.6238], ["Ga", "4i", 0.3517, 0, 0.4689], ["Ga", "4i", 0.3897, 0, 0.9243], ["Ga", "4i", 0.4768, 0, 0.7735]], "relaxed_in": "r²SCAN", "starting_structure": "a calculated one from the Alexandria database"}, "ground_state": {"method": "r²SCAN", "program": "our DFT code", "energy_above_hull_meV_per_atom": 66, "magnetic_order": "none"}, "run_times": {"this_property": ["Our DFT code, r²SCAN single point with Bader charges (14 atoms, 405 k-points): 19 s on 16 vCPUs (AMD EPYC)."]}}